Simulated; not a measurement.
{"formula": "LiO3", "space_group": "Imm2", "property": "effective masses", "method": {"name": "r²SCAN without spin–orbit coupling or phonons, as the bare bands' conductivity masses, averaged over each edge's carriers at 300 K", "program": "The DFT code and BoltzTraP2 26.3.1", "known_error": "We have no test on magnets or on bands as narrow as its electrons' and holes', whose masses depend strongly on the functional, and whose real carriers often hop as small polarons."}, "notes": ["A carrier's mass is the harmonic mean over directions.", "The distance to the next band is the least at one k-point, among the states within 0.1 eV of the edge.", "The masses are averaged over magnetic domains.", "The moments are held in their order, which a real crystal may have lost at 300 K. Another order, even of nearly the same energy, can halve or double a heavy mass.", "The remaining notes are on the crystal's structure and ground state.", "r²SCAN can choose the wrong magnetic order, or give one to a crystal that really has none."], "caution": "Some of these results are doubtful; see the notes after them.", "structure": {"cell": {"a": 2.898, "b": 4.953, "c": 5.413}, "sites": [["Li", "2a", 0, 0, 0], ["O", "2a", 0, 0, 0.5024], ["O", "4d", 0, 0.2231, 0.6422]], "relaxed_in": "r²SCAN", "starting_structure": "a calculated one from the Open Quantum Materials Database"}, "values": {"electron_mass_mₑ": 4.0, "electron_masses_by_direction_mₑ": {"along a": 1.9, "along c": 8.2, "along b": 10}, "electron_density_of_states_mass_mₑ": 5.4, "effective_density_of_conduction_states_at_300_K_per_cm3": 3.1e+20, "distance_to_the_next_conduction_band_of_its_spin_eV": 4.57, "hole_mass_mₑ": 6.2, "hole_masses_by_direction_mₑ": {"along a": 2.6, "along b": 18, "along c": 20}, "hole_density_of_states_mass_mₑ": 13, "effective_density_of_valence_states_at_300_K_per_cm3": 1.1e+21, "distance_to_the_next_valence_band_of_its_spin_eV": 0.64}, "ground_state": {"method": "r²SCAN", "program": "dft", "energy_above_hull_meV_per_atom": 118, "magnetic_order": "antiferromagnetic"}, "notes_on_the_results": {"notes": ["The gap of these bands, 1.46 eV, is well under HSE06's, 3.18, so their edges may be other states than the real ones, or have other shapes.", "The magnetic cell is twice as large as the crystal's primitive cell. That folds the bands, so the next band can be the same one, brought from another wavevector.", "The remaining notes are on the crystal's structure and ground state.", "Where a spin is spread over several atoms, as here, the gap in r²SCAN was typically about half of HSE06's in our tests."]}, "run_times": {"this_property": ["r²SCAN single point with band energies, 5 runs (8 atoms, 480 k-points, spin-polarised): from 7 s (bands at 68 k-points) to 12 s (bands at 320 k-points) on 16 vCPUs (AMD EPYC), summing to 48 s.", "r²SCAN single point with band energies (8 atoms, 480 k-points, bands at 1 k-point, spin-polarised): 11 s on 4 vCPUs (AMD EPYC).", "BoltzTraP2, band interpolation and Boltzmann transport (8 atoms, 4 bands, 511 irreducible k-points): 14 s on 4 vCPUs (AMD EPYC).", "Together these used 14 vCPU-minutes."]}}